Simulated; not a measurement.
{"formula": "Li6CrO5Br", "space_group": "I-4m2", "property": "effective masses", "method": {"name": "r²SCAN+U without spin–orbit coupling or phonons, as the bare bands' conductivity masses, averaged over each edge's carriers at 300 K", "program": "The DFT code and BoltzTraP2 26.3.1"}, "notes": ["A carrier's mass is the harmonic mean over directions.", "The distance to the next band is the least at one k-point, among the states within 0.1 eV of the edge.", "A density-of-states mass is that of one band with both spins which would hold as many carriers.", "The moments are held in their order, which a real crystal may have lost at 300 K. Another order, even of nearly the same energy, can halve or double a heavy mass.", "Values are capped at 50 mₑ. A heavier mass is only rough, and the interpolation's noise can make it far too light.", "These masses can depend strongly on the U, and with the same U two codes differed by a quarter in one of our tests. Real carriers in such a crystal may hop as small polarons, which are left out.", "Coordinates of k are in the reciprocal axes of the conventional cell.", "The remaining notes are on the crystal's structure and ground state.", "r²SCAN+U can choose the wrong magnetic order, or give one to a crystal that really has none.", "With a U, an order of the d orbitals can distort a crystal far more than it really does."], "caution": "Some of these results are doubtful; see the notes after them.", "structure": {"cell": {"a": 5.96, "c": 8.413}, "sites": [["Li", "4e", 0, 0, 0.2349], ["Li", "8g", 0.2317, 0.2317, 0], ["Cr", "2c", 0, 0.5, 0.25], ["Br", "2d", 0, 0.5, 0.75], ["O", "2a", 0, 0, 0], ["O", "8i", 0.2706, 0, 0.6308]], "relaxed_in": "r²SCAN+U (U = 1 eV on Cr)", "starting_structure": "a calculated one, made by putting other elements into a structure from the Materials Project or the Crystallography Open Database and relaxing it with the learned potential PET-OMat"}, "values": {"electron_mass_mₑ": 3.8, "electron_masses_by_direction_mₑ": {"in the ab plane": 6.2, "along c": 2.1}, "electron_density_of_states_mass_mₑ": 2.5, "effective_density_of_conduction_states_at_300_K_per_cm3": 9.7e+19, "conduction_bottom_at": "zone-boundary point k = (0, 0, 1)", "distance_to_the_next_conduction_band_of_its_spin_eV": 1.62, "distance_to_the_conduction_bottom_of_the_other_spin_eV": 0.88, "hole_mass_mₑ": 7.2, "hole_masses_by_direction_mₑ": {"in the ab plane": 4.9, "along c": "over 50"}, "hole_density_of_states_mass_mₑ": 11, "effective_density_of_valence_states_at_300_K_per_cm3": 9.4e+20, "valence_top_at": "near k = (0.58, 0, 0.02)", "distance_to_the_next_valence_band_of_its_spin_eV": 1.49, "distance_to_the_valence_top_of_the_other_spin_eV": 1.57}, "ground_state": {"method": "r²SCAN+U", "program": "dft", "energy_above_hull_meV_per_atom": 7, "magnetic_order": "ferromagnetic", "kind_of_order_is_decided_in_this_method": false}, "notes_on_the_results": {"notes": ["Holes, whose edge lies at a point near k = (0.58, 0, 0.02): 4.91 mₑ in the ab plane and 90 along c, with a harmonic mean of 7.17. Their density-of-states mass, that of one band with both spins which would hold as many carriers as all their valleys do, is 11.2 mₑ. At the edge's own wavevector, the next band of its spin lies 1.62 eV lower. Among the states within 0.1 eV of the edge, that vertical distance falls to about 1.49 eV. The other spin's edge lies about 1.57 eV lower.", "HSE06 puts the valence top at zone-boundary point k = (0.5, 0, 0.5), so the holes' masses may differ from these.", "The gap of these bands, 0.59 eV, is well under HSE06's, 2.33, but HSE06 can overstate the gaps of such compounds, so either may be the nearer.", "The real crystal may be a metal, without these band edges.", "The remaining notes are on the crystal's structure and ground state.", "The crystal's structure is within 0.1 Å of space group F-43m.", "The crystal's relaxation began in space group F-43m with 13 atoms in the primitive cell, and didn't keep that symmetry.", "The magnetic order is undecided, since the lowest states are too close to rank with confidence.", "The gap depends on the order: in r²SCAN+U and on the same k-points, another state, with opposed spins and no net moment, has a gap that is 0.08 eV wider.", "In our tests on oxides of tetravalent or pentavalent Cr, so narrow a gap in r²SCAN with a U was typically a quarter of HSE06's. So it may be several times too narrow, though the only one that we could set against measurement was too wide."], "on_the_method": {"known_error": "We have no test on magnets or on bands as narrow as its electrons' and holes', whose masses depend strongly on the functional and the U, and whose real carriers often hop as small polarons."}}, "run_times": {"this_property": ["r²SCAN+U single point with band energies, 5 runs (13 atoms, 384 k-points, spin-polarised): from 13 s (bands at 20 k-points) to 46 s (bands at 320 k-points) on 16 vCPUs (Intel Xeon), summing to 2.4 min.", "r²SCAN+U single point with band energies (13 atoms, 384 k-points, bands at 1 k-point, spin-polarised): 35 s on 4 vCPUs (Intel Xeon).", "BoltzTraP2, band interpolation and Boltzmann transport (13 atoms, 2 bands, 254 irreducible k-points): 4 s on 4 vCPUs (AMD EPYC).", "Together these used 40 vCPU-minutes."]}}